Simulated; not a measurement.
{"material": "amorphous SiO₂/largely crystalline HfO₂ with an oxide layer of 75% Nd and 25% Dy", "family": "dipole layers between amorphous silica and largely crystalline hafnia", "design": {"dopant": "Dy", "codopant": "Nd", "share": 75}, "added_cations_1e14_per_cm2": {"Dy": 1.81, "Nd": 5.44}, "method": "Learned potentials made this structure. NEP89 quenched the two films, and PET-MAD relaxed them, and then, with every mass set to 25 u, melted the middle of the stack at 5000 K, held it at 3200 K for 4.5 ps, cooled it to 1400 K in 9 ps and then to 100 K, and relaxed it. r²SCAN in our DFT code at 500 eV (PAW, Γ point, dipole correction) then relaxed it for up to 12 steps, towards 0.12 eV/Å. Atoms tagged 0 stayed where the potentials put them, and those tagged 2 moved as one body. The undoped stacks' and crystalline oxides' values were calculated beforehand in our DFT code, with the same PAW files. A threshold shift is the vacuum step of a blank, which is the same stack with a layer of HfO₂, less this stack's. The learned potential is poor for open 4f shells, so it melted Y in place of Dy, and only the DFT relaxation tells the two apart. There Dy is trivalent, with its 4f electrons held in the core, so their levels are left out of the gap. The learned potential is poor for open 4f shells, so it melted La in place of Nd, and only the DFT relaxation tells the two apart. There Nd is trivalent, with its 4f electrons held in the core, so their levels are left out of the gap.", "check_against_measurements": "This method missed its check: for six elements, differences between mean shifts were 0.32 V off, where 0.25 was allowed and predicting no change gives 0.44. That supports a large change's direction, and not its size. The other quantities are unchecked. Measured with Dy alone, in other stacks: about −0.25 V from a 1 nm cap, of which an unknown share reached the interface (Van Elshocht et al., Journal of Vacuum Science and Technology B 27, 209, 2009). No measured shift was compared for Nd.", "limits": "There is no silicon channel, gate metal or fixed charge, and the layer was put at the interface by hand. The potentials have no explicit long-range electrostatics. PET-MAD's energies favour large dipoles more than r²SCAN's do, so it probably exaggerates differences between layers. The slab's free faces can set its gap. The melt's height is fixed by an assumed volume for each oxide, which the added thickness mostly repeats.", "note": "This is one small glass. Its step scatters from glass to glass by 0.6 to 1.2 V, depending on the layer, so only the mean of many is a prediction. A state's shares are as our DFT code divides it among the atoms, and another division would give other shares.", "caution": "Some of these results are doubtful; see the notes after them.", "zero_of_the_shifts": "The blank only adds HfO₂ to HfO₂, which should shift nothing, yet its vacuum step lies 0.26 ± 0.05 V from that of the stack with no layer, for an unknown cause. So the zero of these shifts is unsure by about that much, and those from the blank were mostly more negative than the measured ones.", "threshold_shift_of_all_cells_V": {"mean": -0.584, "standard_error": 0.072, "cells": 128, "mean_from_the_stack_with_no_layer": -0.319}, "r2SCAN": {"vacuum_step_hafnia_less_silica_eV": -0.441, "slab_gap_eV": 3.963, "highest_filled_state_shares": {"O": 0.94, "Si": 0.0, "Hf": 0.04, "Nd": 0.02, "Dy": 0.0}, "lowest_empty_state_shares": {"O": 0.61, "Si": 0.09, "Hf": 0.05, "Nd": 0.23, "Dy": 0.01}, "threshold_shift_V": -0.106, "largest_force_left_eV_per_angstrom": 0.094, "dopants": {"Dy": {"effective_coordination_number": 6.06, "oxygen_bond_angstrom": 2.288, "share_of_its_oxygens_on_Si": 0.38, "share_of_its_oxygens_on_Hf": 0.62}, "Nd": {"effective_coordination_number": 5.16, "oxygen_bond_angstrom": 2.386, "share_of_its_oxygens_on_Si": 0.56, "share_of_its_oxygens_on_Hf": 0.44}}, "Si_O_Si_bridges": 42, "oxygens_on_one_Si": 13, "O_O_bonds": 0}, "structure_from_the_learned_potentials": {"cell_angstrom": [10.5, 10.5, 29.0], "elements": "O O Si Si O O O O O Si O O O Si Si Si O O Si O Si O O Si O Si O Si O O O O O O O Si Si O Si O Si Si Si O O O Si Si O Si O O O O Si O O Si O O O O O O Si O O O O O Si O Hf O O O O Hf Hf Hf O O O O O Hf O Hf O Hf O O O O Hf Hf O O Hf O O O Hf Hf Hf O O O O Hf O O Hf O O Hf Hf O O O O O O O O Hf O Hf O O O O Hf O O O Hf Hf O Hf O O Hf O O O O O Nd O Nd Dy O O Nd O Nd Nd O Dy O O O Nd", "tags": "01011100010100111110101100111011011000000010000101000001101110110101001122121222111121212111222212121112122211222112112212211112111212212221121211111111111111111111", "positions_angstrom": [[4.548, 9.423, 6.097], [9.858, 3.455, 9.205], [1.286, 8.733, 8.706], [0.762, 2.618, 9.519], [2.33, 0.136, 12.092], [3.924, 10.425, 9.93], [8.358, 1.677, 8.268], [8.595, 7.397, 7.561], [8.01, 4.345, 7.373], [4.497, 5.858, 9.996], [7.079, 8.586, 5.608], [7.488, 9.832, 11.616], [4.397, 6.359, 8.484], [4.321, 5.8, 6.988], [3.707, 9.916, 11.486], [0.962, 0.158, 11.228], [9.021, 8.497, 10.056], [6.474, 4.086, 12.096], [9.084, 6.63, 13.452], [0.946, 1.65, 8.25], [9.351, 7.225, 9.045], [2.76, 8.645, 8.019], [5.967, 1.422, 9.519], [2.242, 8.73, 15.744], [8.089, 6.135, 5.381], [7.242, 4.876, 6.028], [6.919, 1.334, 13.32], [4.321, 1.451, 9.505], [10.095, 10.184, 11.917], [6.336, 0.711, 5.126], [3.043, 5.824, 10.744], [4.6, 4.24, 9.909], [6.229, 2.314, 7.165], [5.084, 5.939, 13.609], [3.282, 4.015, 12.438], [0.662, 1.818, 6.639], [0.393, 9.435, 6.032], [3.767, 2.085, 8.099], [6.037, 2.273, 5.567], [2.039, 2.406, 6.063], [8.977, 3.139, 7.836], [6.831, 1.205, 8.165], [8.933, 9.109, 11.54], [0.237, 0.528, 5.733], [6.647, 10.227, 7.544], [4.456, 2.57, 5.426], [3.451, 2.866, 6.682], [6.568, 10.321, 12.864], [1.895, 8.942, 5.59], [3.205, 3.941, 10.809], [9.952, 2.892, 6.554], [6.951, 3.549, 5.056], [3.434, 4.455, 6.964], [9.718, 8.455, 5.438], [8.378, 7.651, 5.973], [3.713, 2.246, 10.788], [1.816, 3.746, 9.918], [3.227, 8.516, 6.445], [9.214, 8.124, 12.815], [10.159, 5.578, 12.852], [0.551, 1.686, 10.813], [3.613, 6.975, 6.117], [3.337, 8.485, 14.541], [5.67, 6.388, 11.009], [6.135, 9.835, 6.047], [8.897, 5.916, 9.862], [0.512, 7.299, 8.883], [9.168, 6.751, 15.045], [0.296, 9.447, 7.645], [5.799, 5.492, 6.422], [6.13, 5.653, 12.425], [1.275, 9.631, 10.026], [1.326, 0.109, 22.414], [5.161, 8.864, 21.935], [6.246, 7.14, 20.262], [10.458, 0.113, 23.887], [9.06, 7.18, 19.897], [9.163, 1.859, 23.515], [1.325, 7.109, 22.413], [9.163, 8.858, 23.517], [8.99, 2.923, 14.608], [8.971, 3.614, 20.131], [3.768, 10.456, 19.777], [3.037, 9.757, 16.788], [5.206, 7.112, 23.893], [7.511, 3.586, 18.645], [8.018, 0.109, 23.943], [4.781, 5.345, 19.812], [2.438, 1.859, 22.131], [10.057, 5.374, 19.842], [3.728, 3.628, 20.011], [8.744, 1.95, 18.222], [10.458, 7.112, 23.888], [8.018, 3.61, 23.942], [3.91, 8.858, 23.518], [6.574, 7.11, 22.42], [5.443, 2.964, 14.836], [10.41, 5.365, 21.93], [2.22, 0.215, 18.486], [7.686, 1.86, 22.131], [2.17, 7.233, 16.413], [7.444, 0.388, 16.268], [7.321, 2.203, 15.289], [1.325, 3.61, 22.414], [5.07, 8.889, 19.896], [8.017, 7.108, 23.944], [5.206, 0.111, 23.892], [7.687, 5.36, 22.13], [1.549, 3.714, 16.463], [4.824, 1.893, 19.788], [7.688, 8.859, 22.131], [5.206, 3.611, 23.894], [3.91, 5.359, 23.52], [1.076, 7.056, 20.276], [1.016, 3.582, 20.166], [3.911, 1.858, 23.52], [7.562, 0.233, 18.468], [3.466, 5.249, 18.077], [10.411, 8.864, 21.931], [5.16, 5.364, 21.936], [3.796, 7.321, 19.521], [10.458, 3.611, 23.886], [2.765, 3.61, 23.942], [8.802, 8.994, 17.87], [0.91, 1.74, 18.263], [10.126, 1.875, 19.818], [6.238, 3.604, 20.305], [6.575, 0.108, 22.42], [6.332, 0.122, 20.282], [8.768, 5.223, 18.156], [6.103, 5.211, 18.349], [2.766, 0.109, 23.942], [2.12, 6.934, 18.419], [10.41, 1.864, 21.929], [2.439, 8.86, 22.127], [0.837, 5.395, 18.284], [9.162, 5.359, 23.516], [6.574, 3.61, 22.42], [5.159, 1.865, 21.936], [2.181, 3.544, 18.35], [6.204, 1.875, 18.348], [2.765, 7.109, 23.941], [10.179, 8.86, 19.782], [2.438, 5.36, 22.129], [6.246, 7.093, 16.329], [7.294, 3.765, 16.544], [4.974, 0.08, 12.371], [9.024, 0.069, 19.927], [5.342, 9.086, 15.887], [3.438, 1.901, 18.206], [5.235, 5.015, 16.141], [5.002, 2.574, 12.798], [6.107, 9.13, 18.191], [6.77, 9.276, 14.053], [10.024, 4.449, 16.067], [3.619, 8.347, 11.635], [9.11, 9.155, 15.526], [2.932, 6.695, 12.973], [0.806, 9.275, 15.274], [7.449, 7.089, 18.314], [1.162, 8.843, 18.384], [7.653, 6.132, 12.797], [1.06, 0.134, 20.279], [8.859, 4.341, 11.415]]}, "structure_after_r2SCAN": {"cell_angstrom": [10.5, 10.5, 29.0], "elements": "O O Si Si O O O O O Si O O O Si Si Si O O Si O Si O O Si O Si O Si O O O O O O O Si Si O Si O Si Si Si O O O Si Si O Si O O O O Si O O Si O O O O O O Si O O O O O Si O Hf O O O O Hf Hf Hf O O O O O Hf O Hf O Hf O O O O Hf Hf O O Hf O O O Hf Hf Hf O O O O Hf O O Hf O O Hf Hf O O O O O O O O Hf O Hf O O O O Hf O O O Hf Hf O Hf O O Hf O O O O O Nd O Nd Dy O O Nd O Nd Nd O Dy O O O Nd", "tags": "01011100010100111110101100111011011000000010000101000001101110110101001122121222111121212111222212121112122211222112112212211112111212212221121211111111111111111111", "positions_angstrom": [[4.548, 9.423, 6.097], [9.82, 3.451, 9.225], [1.286, 8.733, 8.706], [0.756, 2.676, 9.48], [2.3, 0.115, 12.069], [3.887, 10.43, 9.89], [8.358, 1.677, 8.268], [8.595, 7.397, 7.561], [8.01, 4.345, 7.373], [4.501, 5.907, 9.993], [7.079, 8.586, 5.608], [7.412, 9.931, 11.333], [4.397, 6.359, 8.484], [4.321, 5.8, 6.988], [3.652, 9.885, 11.432], [0.953, 0.225, 11.183], [9.022, 8.577, 9.908], [6.51, 4.197, 12.019], [9.006, 6.883, 13.392], [0.946, 1.65, 8.25], [9.35, 7.197, 9.056], [2.76, 8.645, 8.019], [5.939, 1.436, 9.51], [2.125, 8.979, 15.29], [8.089, 6.135, 5.381], [7.242, 4.876, 6.028], [6.903, 1.506, 12.933], [4.288, 1.445, 9.489], [9.987, 10.366, 11.748], [6.336, 0.711, 5.126], [3.016, 5.865, 10.681], [4.612, 4.279, 9.98], [6.229, 2.314, 7.165], [4.99, 5.976, 13.422], [3.127, 4.053, 12.356], [0.662, 1.818, 6.639], [0.393, 9.435, 6.032], [3.767, 2.085, 8.099], [6.037, 2.273, 5.567], [2.039, 2.406, 6.063], [8.977, 3.139, 7.836], [6.831, 1.205, 8.165], [8.878, 9.247, 11.34], [0.237, 0.528, 5.733], [6.647, 10.227, 7.544], [4.456, 2.57, 5.426], [3.451, 2.866, 6.682], [6.557, 10.458, 12.604], [1.895, 8.942, 5.59], [3.12, 4.012, 10.726], [9.952, 2.892, 6.554], [6.951, 3.549, 5.056], [3.434, 4.455, 6.964], [9.718, 8.455, 5.438], [8.378, 7.651, 5.973], [3.603, 2.279, 10.701], [1.808, 3.845, 9.745], [3.227, 8.516, 6.445], [9.157, 8.298, 12.64], [10.157, 5.802, 13.033], [0.68, 1.79, 10.812], [3.613, 6.975, 6.117], [3.278, 8.64, 14.168], [5.7, 6.497, 10.915], [6.135, 9.835, 6.047], [8.935, 5.948, 9.958], [0.512, 7.299, 8.883], [9.012, 7.139, 14.974], [0.296, 9.447, 7.645], [5.799, 5.492, 6.422], [6.138, 5.759, 12.313], [1.251, 9.666, 10.004], [1.159, 0.368, 21.884], [4.994, 9.122, 21.405], [6.1, 7.405, 19.711], [10.29, 0.372, 23.357], [8.915, 7.432, 19.386], [8.996, 2.118, 22.985], [1.158, 7.368, 21.883], [8.996, 9.116, 22.987], [8.859, 3.366, 13.902], [8.841, 3.887, 19.656], [3.634, 10.716, 19.268], [3.001, 9.876, 16.389], [5.039, 7.371, 23.363], [7.42, 3.845, 18.182], [7.851, 0.368, 23.413], [4.642, 5.622, 19.287], [2.271, 2.118, 21.601], [9.939, 5.64, 19.325], [3.593, 3.907, 19.443], [8.643, 2.222, 17.748], [10.291, 7.371, 23.358], [7.85, 3.868, 23.412], [3.743, 9.117, 22.988], [6.407, 7.368, 21.889], [5.371, 3.045, 14.576], [10.244, 5.624, 21.4], [2.097, 0.458, 17.988], [7.519, 2.118, 21.601], [1.841, 7.458, 15.853], [7.514, 0.721, 15.805], [7.304, 2.485, 14.835], [1.158, 3.868, 21.884], [4.934, 9.147, 19.357], [7.85, 7.367, 23.414], [5.039, 0.37, 23.362], [7.52, 5.619, 21.6], [1.434, 3.991, 15.911], [4.695, 2.162, 19.253], [7.521, 9.117, 21.601], [5.039, 3.87, 23.364], [3.743, 5.618, 22.99], [0.938, 7.3, 19.729], [0.883, 3.836, 19.63], [3.744, 2.117, 22.99], [7.443, 0.503, 17.984], [3.365, 5.514, 17.492], [10.244, 9.122, 21.401], [4.993, 5.623, 21.406], [3.653, 7.588, 18.962], [10.29, 3.869, 23.356], [2.598, 3.869, 23.412], [8.685, 9.26, 17.416], [0.791, 1.988, 17.724], [10.016, 2.138, 19.302], [6.093, 3.839, 19.795], [6.408, 0.367, 21.89], [6.183, 0.386, 19.746], [8.671, 5.481, 17.658], [6.015, 5.432, 17.88], [2.599, 0.368, 23.412], [1.968, 7.194, 17.876], [10.244, 2.123, 21.399], [2.272, 9.118, 21.597], [0.72, 5.635, 17.75], [8.995, 5.618, 22.986], [6.407, 3.868, 21.889], [4.992, 2.123, 21.406], [2.043, 3.785, 17.791], [6.093, 2.161, 17.813], [2.598, 7.368, 23.411], [10.015, 9.118, 19.257], [2.271, 5.618, 21.599], [5.992, 7.25, 15.897], [7.322, 4.063, 16.039], [4.92, 0.097, 12.291], [8.881, 0.339, 19.44], [5.22, 9.227, 15.427], [3.318, 2.147, 17.669], [5.134, 5.132, 15.774], [4.941, 2.684, 12.548], [5.99, 9.408, 17.645], [6.865, 9.475, 13.823], [9.911, 4.817, 15.61], [3.57, 8.313, 11.48], [9.093, 9.512, 15.167], [2.834, 6.698, 12.857], [0.785, 9.711, 14.816], [7.329, 7.328, 17.768], [1.011, 9.101, 17.867], [7.627, 6.246, 12.782], [0.918, 0.399, 19.745], [8.884, 4.321, 11.686]]}, "notes_on_the_results": {"known_limit": "Where our DFT code holds a lanthanide's 4f shell in the core, it uses pslibrary's PAW files with an added f projector. That projector was set by agreement with VASP, so a repeat in VASP isn't wholly independent. "}, "run_times": ["melt and quench of 2 cells with the learned potential PET-MAD, 64 runs (164 atoms): 2,217 to 6,336 s each on 4 vCPUs (AMD EPYC, Intel Xeon).", "r²SCAN relaxation in our DFT code, 128 runs (164 atoms): 153 to 1,060 s each on 16 vCPUs (AMD EPYC, Intel Xeon).", "HSE06 single point in our DFT code, 4 runs (164 atoms): 430 to 1,171 s each on 16 vCPUs (AMD EPYC, Intel Xeon)."]}